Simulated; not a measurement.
{"formula": "BiSbTe3", "space_group": "P2/m", "property": "point defect", "of": {"defect": "Sn on Bi's site"}, "method": {"name": "r²SCAN+rVV10 supercell at one k-point, searched from several starting structures in PBEsol, corrected for its size, and set against HSE06's band edges, with the energies of the states that are stable or nearly so from a larger supercell of 100 atoms", "program": "VASP 6.6.1, with our DFT code for the band edges and the permittivity, and pydefect 0.10.1 for the correction", "known_error": "Twenty donors' levels were 0.15 eV from measured ones on average, but the seven deeper than 0.1 eV were 0.4 off and the worst 1.4; formation energies were 0.5 eV off for Schottky and Frenkel pairs, nearly all in halides, and a like calculation of neutral oxygen vacancies was 0.8 eV off; those tests had no larger supercell."}, "notes": ["Only the nearest neighbours are listed, so longer bonds may be left out.", "The remaining notes are on the crystal's structure and ground state.", "The ground state's two gaps alone don't show whether spin–orbit coupling has inverted the bands.", "Without spin–orbit coupling, the gap in r²SCAN+rVV10 of a compound of Pb, Bi or Po can be far wider than the real one, as it is in PbTe and Bi₂Te₃.", "With spin–orbit coupling a gap in r²SCAN+rVV10 is usually too narrow, unless the bands are inverted, so it needn't be nearer the real one than the gap without."], "caution": "Some of these results are doubtful; see the notes after them.", "structure": {"cell": {"a": 7.521, "b": 4.338, "c": 10.715, "beta": 103.49}, "sites": [["Bi", "2m", 0.3964, 0, 0.1946], ["Sb", "2n", 0.1015, 0.5, 0.8087], ["Te", "1a", 0, 0, 0], ["Te", "1e", 0.5, 0.5, 0], ["Te", "2m", 0.207, 0, 0.6467], ["Te", "2n", 0.2762, 0.5, 0.3593]], "relaxed_in": "r²SCAN+rVV10", "starting_structure": "an ordered model of a disordered alloy, made by putting other elements into a structure from the Materials Project or the Crystallography Open Database and relaxing it with the learned potential PET-OMat"}, "values": {"host_band_gap_eV": 0.63, "stable_charges": [0, -1], "transition_levels": [{"charges": "0/-1", "above_valence_band_eV": 0.0, "below_conduction_band_eV": 0.63, "kind": "shallow acceptor"}], "formation_energy_with_fermi_level_at_valence_band_top_eV": {"0": 0.27, "-1": 0.28}, "formation_energy_with_fermi_level_in_mid_gap_eV": -0.04, "growth_for_these_energies": {"favours_the_defect": "most", "chemical_potentials_from_elements_at_0_K_eV": {"Sn": -0.63, "Bi": -0.67}, "in_equilibrium_with": ["elemental Te", "solid BiSb₃Te₆ from the Materials Project", "solid Bi₆SnTe₁₀ (structure by analogy)"]}}, "ground_state": {"method": "r²SCAN+rVV10", "program": "our DFT code", "energy_above_hull_meV_per_atom": 0, "magnetic_order": "none"}, "notes_on_the_results": {"notes": ["Charges from +1 to −1 were calculated, in a supercell of 50 atoms whose images lie 11.5 Å apart. There, at one mean-value k-point, away from Γ, VASP relaxed 17 defect structures with PBEsol, and then, with r²SCAN+rVV10, the best at each charge that the defect held. A relaxation stops, often at its first step in the second functional, once it is predicted to gain under 4 meV more in the first or 8 meV in the second, and that gain is counted. One that runs out of steps may have up to 50 meV left. The size correction (after Kumagai and Oba) uses a static permittivity of 23 to 154 by axis, from our DFT code's perturbation theory with r²SCAN. That functional gives this crystal a direct gap of only 0.49 eV, so the permittivity is a rough one, from a coarse k-mesh that avoids the points of high symmetry.", "Aligned by the mean electrostatic potential, HSE06's valence-band top lies 0.14 eV below r²SCAN+rVV10's, and its conduction-band bottom 0.04 eV above r²SCAN+rVV10's, whose gap is 0.46 eV with the supercell's settings. These values leave out spin–orbit coupling, which narrows the ground state's gap by 0.37 eV. Unless it is said below, a deep level stays put while those edges move, so its depth changes by that edge's shift.", "With r²SCAN+rVV10, VASP also relaxed the states that are stable or nearly so in a larger supercell, of 100 atoms whose images lie 15.1 Å apart, and corrected them likewise. That changed their energies by +0.17 eV at +1 and +0.02 eV at −1. The results include those changes, while the structures and any other state's energy are the first cell's. Counting from the valence-band top, the first cell alone gave (0/−1) shallow, under 0.01 eV from the valence-band top by a hydrogen-like model.", "The level (0/−1) is shallow: no deeper state of its hole was found by a search that began in PBEsol, and a hydrogen-like model with a calculated band mass of 0.18 free-electron masses binds it by under 0.01 eV.", "At a charge of −1, it has 6 Te at 3.05 to 3.27 Å, where Bi had 6 Te at 3.06 to 3.23 Å.", "With the Fermi level at the valence-band top, the formation energy is 0.58 eV at a charge of +1. By these runs that charge is never stable, and in a larger cell the defect may not keep it.", "With the Fermi level less than 0.36 eV below the conduction-band bottom its energy is below zero, so it would form until it had pushed the Fermi level back."]}, "run_times": {"this_property": ["Our DFT code, r²SCAN single point, 2 runs (10 atoms): 9 s (30 k-points) and 19 s (120 k-points) on 4 vCPUs (AMD EPYC).", "Our DFT code, r²SCAN single point with band energies (10 atoms, 72 k-points, bands at 124 k-points): 15 s on 16 vCPUs (AMD EPYC).", "Our DFT code, r²SCAN single point with band energies, 3 runs (10 atoms): from 14 s (70 k-points, bands at 4 k-points) to 20 s (72 k-points, bands at 33 k-points) on 4 vCPUs (AMD EPYC), summing to 49 s.", "Our DFT code, HSE06 single point with band energies (10 atoms, 50 k-points, bands at 7 k-points): 4.8 min on 16 vCPUs (AMD EPYC).", "Our DFT code, r²SCAN DFPT permittivity and Born charges with their ground state (10 atoms, 30 k-points): 2.0 min on 16 vCPUs (AMD EPYC).", "Our DFT code, r²SCAN DFPT Γ-point phonons with their ground state (10 atoms, 30 k-points): 6.3 min on 16 vCPUs (AMD EPYC).", "pydefect, finite-size charge corrections, 19 runs: 2 to 4 s each on 4 vCPUs (Intel Xeon), summing to 61 s.", "Its runs, timed or not, include those on the perfect crystal, and any on an element, but not those behind its hull of competing phases."]}}